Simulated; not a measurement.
{"material": "amorphous B₀.₅Sc₀.₅O₀.₉₁N₀.₃₉ on GaN", "family": "amorphous insulators on GaN and silicon carbide", "design": {"channel": "GaN", "host": "Sc", "guest": "B", "share": 0.5, "nitrogen": 0.3}, "what": "one cell of amorphous B₀.₅Sc₀.₅O₀.₉₁N₀.₃₉", "formula": "Sc26B26N20O48", "method": "Quenched from the melt with the learned potential PET-MAD, which also gave the vibrations, and relaxed with its cell in r²SCAN (our DFT code). The gap with vibrations is from one snapshot, so its difference from the gap at rest is noisy. A gap is at Γ. It passes over one filled level for every 20 anions, and up to as many empty ones that are spread over fewer than ten atoms. The optical permittivity is from r²SCAN in VASP.", "check_against_measurements": {"summary": "Barriers for holes were compared with 18 photoemission values from three groups, mostly of simple oxides on GaN. A change of insulator within one group's values was 0.63 eV off, against 1.03 eV for predicting no change, but among the metal oxides alone it was hardly better than predicting no change. Barriers for electrons failed the same check (1.6 eV off, no better than no change), and oxynitrides, the interface's own dipole and the other properties are unchecked.", "properties": {"barrier for holes": {"bar": "missed, with an error in a change of 0.63 eV, where 0.5 was allowed and predicting no change gives 1.03", "least_change_taken_as_resolved": "0.65 eV"}}, "failed": {"barrier for electrons": "an error in a change of 1.63 eV, against a bar of 0.50 and 1.60 for predicting no change"}}, "known_limit": "Against 12 measured cases on GaN and SiC, ten of this method's conduction edges were within about 0.8 eV, as often high as low. MgO's was about 3 eV too low, and that of an oxide of Al and Ti 1.5 eV too high. So a change in the barrier for electrons between insulators was no better than predicting none.", "caveats": ["By our own rule, a cell is partly crystallised if its cations' strongest Bragg peak is over half a perfect crystal's. Glassy ones have 0.15 to 0.4 of it, and some lie between.", "The hybrid's gaps of these glasses can miss those of real films by about 2 eV either way. Silica's is 9.9 eV against a measured 8.9 (Afanas'ev and Stesmans, 2000), and MgO's barriers on GaN are 2.3 eV for holes and 0.1 for electrons, against a measured 1.2 and 2.8 (Supardan and colleagues, 2019)."], "quench_ps": 14.1, "partly_crystallised": false, "density_g_cm3": 2.894, "optical_permittivity_zz": 3.748, "gap_ev": {"r2scan": 3.556, "hse06": 4.53, "dielectric_dependent_pbe0": 5.451, "dielectric_dependent_pbe0_with_vibrations": 5.294}, "cations": {"B": {"anions_around": 2.962, "median_bond_angstrom": 1.413}, "Sc": {"anions_around": 6.077, "median_bond_angstrom": 2.152}}, "largest_force_left_ev_angstrom": 0.037, "structure_from_learned_potential": {"lattice_angstrom": [[11.325, 0.0, 0.0], [0.0, 11.325, 0.0], [0.0, 0.0, 11.325]], "sites_fractional": [["B", 0.0383, 0.3807, 0.6183], ["N", 0.7034, 0.8219, 0.8003], ["B", 0.6947, 0.7683, 0.9159], ["O", 0.1411, 0.4255, 0.6609], ["N", 0.1678, 0.8294, 0.1286], ["N", 0.4985, 0.466, 0.87], ["O", 0.9435, 0.3477, 0.6836], ["B", 0.805, 0.9187, 0.2875], ["O", 0.7159, 0.503, 0.0589], ["B", 0.6146, 0.0191, 0.4953], ["N", 0.4226, 0.1774, 0.6814], ["Sc", 0.5838, 0.4596, 0.5528], ["N", 0.5855, 0.5871, 0.6869], ["N", 0.2674, 0.6495, 0.0696], ["Sc", 0.2042, 0.933, 0.3936], ["N", 0.5195, 0.7188, 0.1809], ["O", 0.449, 0.8668, 0.0403], ["N", 0.1258, 0.7284, 0.9218], ["O", 0.2847, 0.0693, 0.4583], ["O", 0.3202, 0.952, 0.7387], ["O", 0.761, 0.48, 0.4763], ["O", 0.5304, 0.9991, 0.181], ["O", 0.6754, 0.5353, 0.2914], ["O", 0.8848, 0.2998, 0.3129], ["O", 0.7923, 0.7727, 0.9952], ["B", 0.5382, 0.5322, 0.7789], ["Sc", 0.1089, 0.5917, 0.7967], ["O", 0.8855, 0.8932, 0.3698], ["B", 0.3742, 0.3712, 0.1303], ["B", 0.1986, 0.7398, 0.6255], ["Sc", 0.6199, 0.38, 0.9886], ["Sc", 0.1515, 0.9641, 0.6696], ["Sc", 0.6996, 0.6696, 0.1218], ["O", 0.2909, 0.2943, 0.487], ["Sc", 0.6307, 0.7527, 0.6134], ["O", 0.0282, 0.3454, 0.4998], ["B", 0.3815, 0.211, 0.0567], ["Sc", 0.3345, 0.7826, 0.183], ["O", 0.8428, 0.0362, 0.9306], ["O", 0.8816, 0.5244, 0.3042], ["Sc", 0.56, 0.8603, 0.3216], ["B", 0.4325, 0.9203, 0.7089], ["B", 0.221, 0.2416, 0.2359], ["O", 0.8312, 0.9623, 0.7011], ["Sc", 0.2906, 0.4611, 0.5473], ["O", 0.9095, 0.3745, 0.0527], ["N", 0.6004, 0.1099, 0.5832], ["N", 0.833, 0.7555, 0.6351], ["Sc", 0.421, 0.1744, 0.49], ["O", 0.0842, 0.9347, 0.8399], ["B", 0.8002, 0.8463, 0.7209], ["O", 0.9703, 0.2433, 0.9047], ["O", 0.3742, 0.8612, 0.3487], ["O", 0.5203, 0.9981, 0.7557], ["B", 0.5373, 0.1161, 0.7013], ["B", 0.4116, 0.3785, 0.8984], ["B", 0.5307, 0.9591, 0.0675], ["Sc", 0.7909, 0.3963, 0.1854], ["B", 0.9538, 0.266, 0.0247], ["B", 0.6278, 0.2315, 0.5521], ["N", 0.125, 0.2423, 0.3002], ["O", 0.4341, 0.3904, 0.6428], ["Sc", 0.1371, 0.2865, 0.8167], ["B", 0.3973, 0.2979, 0.7115], ["B", 0.5178, 0.7592, 0.0563], ["O", 0.2263, 0.8208, 0.5352], ["O", 0.628, 0.9808, 0.9995], ["Sc", 0.7023, 0.01, 0.8346], ["O", 0.0958, 0.9883, 0.257], ["N", 0.5956, 0.7151, 0.9738], ["O", 0.8708, 0.1364, 0.475], ["N", 0.6894, 0.3072, 0.6325], ["N", 0.4282, 0.328, 0.0196], ["O", 0.1533, 0.1547, 0.6799], ["N", 0.1142, 0.7758, 0.7087], ["O", 0.7322, 0.3424, 0.8464], ["O", 0.7342, 0.8307, 0.2339], ["O", 0.438, 0.5282, 0.4605], ["Sc", 0.3814, 0.7257, 0.489], ["Sc", 0.6399, 0.1293, 0.2395], ["N", 0.3762, 0.4831, 0.1787], ["Sc", 0.9531, 0.1299, 0.2775], ["Sc", 0.0201, 0.0621, 0.9517], ["Sc", 0.4921, 0.5721, 0.2926], ["O", 0.5839, 0.2807, 0.4498], ["O", 0.0826, 0.4437, 0.8855], ["Sc", 0.8875, 0.9698, 0.525], ["Sc", 0.3288, 0.1101, 0.841], ["O", 0.0689, 0.0005, 0.5128], ["O", 0.6208, 0.176, 0.7905], ["O", 0.6738, 0.9165, 0.5057], ["O", 0.6628, 0.2786, 0.1429], ["O", 0.16, 0.5185, 0.4226], ["O", 0.9869, 0.9397, 0.0861], ["O", 0.463, 0.8298, 0.6368], ["O", 0.1673, 0.5238, 0.2189], ["O", 0.178, 0.146, 0.9184], ["B", 0.2723, 0.5532, 0.1421], ["B", 0.2085, 0.5696, 0.3266], ["O", 0.2935, 0.6557, 0.3299], ["N", 0.9255, 0.5825, 0.7661], ["Sc", 0.9066, 0.423, 0.8584], ["N", 0.792, 0.0369, 0.2348], ["B", 0.0837, 0.9168, 0.1571], ["O", 0.2649, 0.6371, 0.6221], ["B", 0.1752, 0.7357, 0.0383], ["B", 0.6856, 0.2774, 0.7562], ["Sc", 0.0383, 0.411, 0.3259], ["B", 0.7755, 0.5221, 0.3644], ["N", 0.3328, 0.3151, 0.8209], ["N", 0.3201, 0.2529, 0.1673], ["O", 0.9774, 0.178, 0.1019], ["O", 0.5543, 0.7227, 0.4395], ["O", 0.4032, 0.1099, 0.0042], ["B", 0.8805, 0.6652, 0.6987], ["Sc", 0.8475, 0.3056, 0.5121], ["O", 0.5596, 0.0455, 0.3893], ["Sc", 0.8073, 0.9386, 0.0688], ["B", 0.1067, 0.8136, 0.8332], ["Sc", 0.1519, 0.1848, 0.5036]]}, "structure_after_r2scan": {"lattice_angstrom": [[11.179, 0.098, 0.178], [0.098, 11.301, 0.146], [0.178, 0.146, 11.352]], "sites_fractional": [["B", 0.0345, 0.3775, 0.6144], ["N", 0.7079, 0.8281, 0.7996], ["B", 0.6949, 0.7788, 0.9164], ["O", 0.1396, 0.4157, 0.6553], ["N", 0.1588, 0.8209, 0.1237], ["N", 0.492, 0.4659, 0.8719], ["O", 0.9356, 0.3476, 0.6789], ["B", 0.8025, 0.9269, 0.2886], ["O", 0.7108, 0.5085, 0.0547], ["B", 0.6176, 0.0142, 0.5028], ["N", 0.4169, 0.1733, 0.68], ["Sc", 0.5868, 0.4666, 0.556], ["N", 0.5843, 0.5899, 0.6876], ["N", 0.2717, 0.6465, 0.066], ["Sc", 0.2034, 0.9361, 0.3981], ["N", 0.5172, 0.7214, 0.182], ["O", 0.4436, 0.8798, 0.052], ["N", 0.1226, 0.7183, 0.9218], ["O", 0.2874, 0.067, 0.4652], ["O", 0.3172, 0.95, 0.7459], ["O", 0.7605, 0.4865, 0.4719], ["O", 0.5281, 0.0156, 0.1866], ["O", 0.6767, 0.5397, 0.2866], ["O", 0.8871, 0.302, 0.308], ["O", 0.791, 0.7837, 0.9963], ["B", 0.5332, 0.5348, 0.7805], ["Sc", 0.1138, 0.5888, 0.7935], ["O", 0.8924, 0.9063, 0.3626], ["B", 0.382, 0.3598, 0.1323], ["B", 0.1955, 0.7384, 0.6275], ["Sc", 0.6207, 0.3834, 0.9885], ["Sc", 0.1479, 0.9658, 0.677], ["Sc", 0.7006, 0.6744, 0.1187], ["O", 0.2935, 0.2935, 0.484], ["Sc", 0.6369, 0.7595, 0.6124], ["O", 0.0267, 0.3451, 0.4957], ["B", 0.3927, 0.1984, 0.0664], ["Sc", 0.3265, 0.783, 0.1814], ["O", 0.8416, 0.0425, 0.933], ["O", 0.8851, 0.5259, 0.2967], ["Sc", 0.5532, 0.864, 0.3109], ["B", 0.4318, 0.92, 0.7132], ["B", 0.2314, 0.2302, 0.2444], ["O", 0.8426, 0.9688, 0.7045], ["Sc", 0.2893, 0.458, 0.5441], ["O", 0.8961, 0.3699, 0.0408], ["N", 0.6024, 0.1089, 0.5848], ["N", 0.8409, 0.7646, 0.6328], ["Sc", 0.4223, 0.1692, 0.4924], ["O", 0.0795, 0.9289, 0.8471], ["B", 0.8074, 0.853, 0.7215], ["O", 0.974, 0.2383, 0.9023], ["O", 0.3673, 0.8584, 0.3432], ["O", 0.5173, 0.9978, 0.761], ["B", 0.5352, 0.1155, 0.7009], ["B", 0.4097, 0.3725, 0.8983], ["B", 0.5118, 0.991, 0.0659], ["Sc", 0.7875, 0.3986, 0.1836], ["B", 0.9508, 0.2632, 0.0206], ["B", 0.6345, 0.226, 0.5439], ["N", 0.1293, 0.2348, 0.3034], ["O", 0.435, 0.3875, 0.639], ["Sc", 0.1399, 0.2797, 0.8158], ["B", 0.3965, 0.2947, 0.7096], ["B", 0.5158, 0.7732, 0.0598], ["O", 0.2284, 0.8174, 0.5359], ["O", 0.6219, 0.9937, 0.9991], ["Sc", 0.7042, 0.0159, 0.8361], ["O", 0.104, 0.9837, 0.2548], ["N", 0.5933, 0.7281, 0.9751], ["O", 0.8763, 0.1369, 0.4708], ["N", 0.6852, 0.3067, 0.6242], ["N", 0.4253, 0.3155, 0.0178], ["O", 0.1439, 0.1542, 0.681], ["N", 0.1103, 0.7776, 0.7108], ["O", 0.7261, 0.3431, 0.8374], ["O", 0.735, 0.8371, 0.2376], ["O", 0.4429, 0.533, 0.46], ["Sc", 0.3853, 0.7244, 0.4885], ["Sc", 0.6298, 0.1426, 0.2572], ["N", 0.3811, 0.4734, 0.1739], ["Sc", 0.9507, 0.1224, 0.2784], ["Sc", 0.0203, 0.0573, 0.9574], ["Sc", 0.4884, 0.5677, 0.2844], ["O", 0.6085, 0.2643, 0.4306], ["O", 0.0806, 0.4383, 0.8793], ["Sc", 0.8876, 0.9665, 0.5249], ["Sc", 0.3403, 0.102, 0.8472], ["O", 0.0703, 0.0002, 0.5165], ["O", 0.6132, 0.1792, 0.7877], ["O", 0.69, 0.9201, 0.5201], ["O", 0.6535, 0.288, 0.1481], ["O", 0.1587, 0.5169, 0.4213], ["O", 0.977, 0.9433, 0.099], ["O", 0.4655, 0.8333, 0.6394], ["O", 0.1713, 0.5204, 0.2181], ["O", 0.1863, 0.1356, 0.9218], ["B", 0.2776, 0.5485, 0.1373], ["B", 0.2099, 0.567, 0.3241], ["O", 0.2979, 0.6496, 0.3255], ["N", 0.9282, 0.5822, 0.7591], ["Sc", 0.9033, 0.4207, 0.8487], ["N", 0.7815, 0.0465, 0.2399], ["B", 0.0794, 0.9121, 0.1592], ["O", 0.2594, 0.6315, 0.6274], ["B", 0.173, 0.7282, 0.0358], ["B", 0.6794, 0.2796, 0.7492], ["Sc", 0.0412, 0.4093, 0.3217], ["B", 0.7771, 0.5266, 0.3585], ["N", 0.3354, 0.3093, 0.8221], ["N", 0.339, 0.2389, 0.1811], ["O", 0.9791, 0.1798, 0.1025], ["O", 0.5586, 0.7365, 0.4442], ["O", 0.4215, 0.094, 0.0167], ["B", 0.8867, 0.669, 0.6924], ["Sc", 0.8455, 0.3054, 0.5022], ["O", 0.5537, 0.0313, 0.4017], ["Sc", 0.7932, 0.9487, 0.0736], ["B", 0.1013, 0.8078, 0.8367], ["Sc", 0.1493, 0.184, 0.5042]]}, "run_times": ["r²SCAN and HSE06 on the channel's crystal in our DFT code (4 atoms): 11 s on 16 vCPUs (Intel Xeon).", "melt, quench and vibrations of the glass with PET-MAD, 6 runs (120 atoms): 2,252 to 2,642 s each on 4 vCPUs (AMD EPYC).", "r²SCAN relaxation of the glass in our DFT code, 6 runs (120 atoms): 533 to 1,695 s each on 16 vCPUs (AMD EPYC, Intel Xeon).", "levels of the glass in our DFT code, once with HSE06 and twice with dielectric-dependent PBE0, 6 runs (120 atoms): 348 to 788 s each on 16 vCPUs (Intel Xeon).", "melt and quench of the insulator on the channel with PET-MAD, 10 runs (305 atoms): 842 to 1,966 s each on 16 vCPUs (AMD EPYC, Intel Xeon).", "r²SCAN relaxation of the stack in our DFT code, 10 runs (395 atoms): 420 to 1,782 s each on 16 vCPUs (Intel Xeon)."]}